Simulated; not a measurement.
{"formula": "SrLa2Te3", "space_group": "P-3m1", "property": "electric field gradients and quadrupole couplings", "method": {"name": "r²SCAN+rVV10", "program": "dft", "known_error": "In our tests on 74 crystals, 83 quadrupole couplings of various elements lay typically 10% from the measured ones, and within 25% four times in five, though small ones can be far off."}, "notes": ["The gradients are for atoms at rest. Vzz is the tensor's principal value of largest size. A coupling is the size of eQVzz/h, for the isotope's tabulated quadrupole moment Q (Stone, IAEA, INDC(NDS)-0833, 2021). A site's number counts its element's sites in the structure's order.", "Spin–orbit coupling is left out, which can move the gradients at and beside Te. In our tests it moved some heavy elements' by next to nothing, and Bi's in Bi₂Se₃ by over half."], "caution": "Some of these results are doubtful; see the notes after them.", "structure": {"cell": {"a": 4.607, "c": 11.331}, "sites": [["Sr", "1a", 0, 0, 0], ["La", "2d", "1/3", "2/3", 0.3446], ["Te", "1b", 0, 0, 0.5], ["Te", "2d", "1/3", "2/3", 0.8283]], "relaxed_in": "r²SCAN+rVV10", "starting_structure": "a calculated one from the Open Quantum Materials Database"}, "values": {"sites": {"Sr": {"Vzz_1e21_V_per_m2": -0.24, "asymmetry": 0.0, "isotope": "87Sr", "quadrupole_coupling_size_MHz": 1.8, "highest_NQR_line_MHz": 0.3}, "La": {"Vzz_1e21_V_per_m2": 0.06, "asymmetry": 0.0, "Vzz_axis": "along c", "isotope": "139La", "quadrupole_coupling_size_MHz": 0.311, "highest_NQR_line_MHz": 0.067}, "Te1": {"Vzz_1e21_V_per_m2": 0.78, "asymmetry": 0.0}, "Te2": {"Vzz_1e21_V_per_m2": -0.2, "asymmetry": 0.0}}}, "ground_state": {"method": "r²SCAN+rVV10", "program": "dft", "energy_above_hull_meV_per_atom": 15, "magnetic_order": "none"}, "notes_on_the_results": {"notes": ["At La, a coarser mesh of k-points changes the gradient by 20%.", "At Sr, Te1 and Te2, a coarser mesh of k-points may change the gradient by up to a quarter, or by 0.04 × 10²¹ V/m² where it is small."]}, "run_times": {"this_property": ["r²SCAN+rVV10 single point with electric field gradients, 2 runs (6 atoms): 11 s (1,125 k-points) and 14 s (1,944 k-points) on 16 vCPUs (AMD EPYC)."]}}